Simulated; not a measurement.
{"formula": "MgPd3P", "space_group": "P2_1/c", "property": "relaxed structure and formation energy", "method": {"name": "r²SCAN", "program": "dft", "known_error": "On compounds other than oxides and halides in our tests, it missed measured formation enthalpies by 0.06 eV per atom and volumes by 1.6% on average. Its competing phases and elements may have used any of our builds. Put on one zero, their energies agreed within 0.13 meV per atom in nine of ten, but about one magnetic run in fifty ended in another state."}, "notes": ["A learned potential took the relaxation's first steps, and DFT finished it. No distortion of lower symmetry was looked for, except any that an order of spins or orbitals brings, so the crystal may be unstable against one.", "The hull is built from a list of measured and predicted phases of these elements, in the same method. Most of those were relaxed by a learned potential and then loosely by DFT, which in a few left the potential's cell as it was.", "In our tests the cohesive energies of 22 transition metals missed by 0.4 eV per atom on average, and a compound carries its elements' errors in proportion.", "The states at the Fermi level are averaged over about 0.1 eV.", "A label such as Pd1 counts that element's sites, in the structure's order.", "The formation energy is relative to hcp Mg, fcc Pd (ferromagnetic in r²SCAN, unlike the real metal; the moments lower that metal by about 10 meV per Pd atom) and black P (measured enthalpies usually start from red P or else from white P, which lies higher).", "Our list of phases has no other structure of this formula, so none was compared."], "values": {"formation_energy_eV_per_atom": -0.592, "energy_above_hull_meV_per_atom": 64, "cohesive_energy_eV_per_atom": 4.07, "band_gap_eV": 0.0, "states_at_fermi_level_per_eV_per_atom": 0.43, "unenhanced_sommerfeld_coefficient_mJ_per_K2_per_mol_of_atoms": 1.02, "density_g_per_cm3": 7.9, "volume_Å3_per_atom": 15.74, "magnetic_order": "none", "dimensions_of_bonding": 3, "is_polar": false, "nearest_neighbours_Å": {"Pd–P": 2.31, "Mg–Pd": 2.67}, "neighbours": {"Mg": "9 Pd at 2.67 to 3.10 Å, 3 P (1 at 2.82, 1 at 3.19 and 1 at 3.22 Å) and 1 Mg at 3.39 Å", "Pd1": "2 P at 2.33 and 2.37 Å (164° apart), 5 Pd (2 at 2.64, 2 at 2.82 and 1 at 2.91 Å) and 4 Mg at 2.78 to 3.10 Å", "Pd2": "2 P at 2.31 and 2.49 Å (152° apart), 5 Pd at 2.82 to 3.06 Å and 3 Mg (1 at 2.90, 1 at 2.98 and 1 at 3.10 Å)", "Pd3": "2 P at 2.31 and 2.45 Å, 2 Mg at 2.67 and 2.70 Å and 7 Pd at 2.81 to 3.06 Å", "P": "6 Pd at 2.31 to 2.49 Å and 3 Mg (1 at 2.82, 1 at 3.19 and 1 at 3.22 Å)"}, "lowest_mixture_of_other_formulas": [{"formula": "Mg2Pd5P2", "space_group": "P4/mmm", "share_of_atoms": 0.72, "formation_energy_eV_per_atom": -0.674, "structure_is_by_analogy": true}, {"formula": "MgPd5P", "space_group": "P4/mmm", "share_of_atoms": 0.28, "formation_energy_eV_per_atom": -0.608, "structure_is_from": "the Materials Project"}], "energy_above_that_mixture_meV_per_atom": 64}, "structure": {"cell": {"a": 7.514, "b": 5.226, "c": 9.238, "beta": 119.79}, "sites": [["Mg", "4e", 0.1802, 0.2333, 0.0777], ["Pd", "4e", 0.0266, 0.5107, 0.2717], ["Pd", "4e", 0.3448, 0.7243, 0.2321], ["Pd", "4e", 0.3878, 0.2158, 0.4103], ["P", "4e", 0.2591, 0.6892, 0.9553]], "relaxed_in": "r²SCAN", "before_relaxation": {"source": "a calculated one from the Alexandria database", "space_group": "P2_1/c", "cell": {"a": 7.611, "b": 5.265, "c": 9.287, "beta": 119.98}, "sites": [["Mg", "4e", 0.1771, 0.2364, 0.0768], ["Pd", "4e", 0.0274, 0.5123, 0.2709], ["Pd", "4e", 0.3441, 0.7293, 0.2295], ["Pd", "4e", 0.3871, 0.2197, 0.4117], ["P", "4e", 0.2615, 0.6872, 0.9529]]}}, "notes_on_the_results": {"notes": ["Through its 3 P, Mg shares edges with 2 Mg, and corners with 2 Mg (Mg–P–Mg 119°). That count leaves out Pd.", "No lower state came from starting with parallel spins."]}, "run_times": {"relaxation_and_ground_state": ["The learned potential PET-MAD, first guess at the structure, which DFT may not use (20 atoms): 12 s on 4 vCPUs (AMD EPYC).", "r²SCAN single point (20 atoms, 36 k-points, spin-polarised): 67 s on 4 vCPUs (Intel Xeon).", "r²SCAN single point, 4 runs (20 atoms): from 6 s (120 k-points, light settings) to 28 s (294 k-points) on 16 vCPUs, summing to 85 s.", "r²SCAN relaxation (20 atoms, 120 k-points, 6 steps): 23 s on 16 vCPUs (Intel Xeon).", "r²SCAN single point with band energies (20 atoms, 150 k-points, bands at 218 k-points): 45 s on 16 vCPUs (Intel Xeon).", "Together these used 46 vCPU-minutes."]}}